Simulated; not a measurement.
{"formula": "AgGaSiSe4", "space_group": "I-4", "property": "point defect", "of": {"defect": "Ga vacancy"}, "method": {"name": "r²SCAN+rVV10 supercell at one k-point, searched from several starting structures in PBEsol, corrected for its size, and set against HSE06's band edges", "program": "VASP 6.6.1, with our DFT code for the band edges and the permittivity, and pydefect 0.10.1 for the correction", "known_error": "This sort of defect wasn't checked systematically, but donors' levels deeper than 0.1 eV were 0.4 eV from measured ones on average, and anion vacancies' 0.6 eV, and localised holes were up to 0.8 eV too deep; formation energies were 0.5 eV off for Schottky and Frenkel pairs, nearly all in halides, and a like calculation of neutral oxygen vacancies was 0.8 eV off."}, "notes": ["Charges from +3 to −3 were calculated, in a supercell of 56 atoms whose images lie 11.5 Å apart. There, at one mean-value k-point, away from Γ, VASP relaxed 35 defect structures with PBEsol, and then, with r²SCAN+rVV10, the best at each charge that the defect held. A relaxation stops, often at its first step in the second functional, once it is predicted to gain under 4 meV more in the first or 8 meV in the second, and that gain is counted. One that runs out of steps may have up to 50 meV left. The size correction (after Kumagai and Oba) uses a static permittivity of 9.3 to 10.0 by axis.", "The remaining notes are on the crystal's structure and ground state.", "r²SCAN+rVV10 puts Cu's and Ag's filled d levels too high, so such a compound's gap is typically 0.6 to 1.1 eV too narrow, and can close."], "caution": "Some of these results are doubtful; see the notes after them.", "values": {"host_band_gap_eV": 2.64, "stable_charges": [2, 1, -1, -2, -3], "further_charges_may_be_stable": true, "transition_levels": [{"charges": "+2/+1", "above_valence_band_eV": 0.26, "below_conduction_band_eV": 2.38}, {"charges": "+1/-1", "above_valence_band_eV": 0.4, "below_conduction_band_eV": 2.24}, {"charges": "-1/-2", "above_valence_band_eV": null, "below_conduction_band_eV": null}, {"charges": "-2/-3", "above_valence_band_eV": 1.58, "below_conduction_band_eV": 1.07, "kind": "hole localised at the defect"}], "formation_energy_with_fermi_level_at_valence_band_top_eV": {"+3": 1.78, "+2": 1.64, "+1": 1.9, "0": 2.36, "-1": 2.71, "-2": 4.03, "-3": 5.61}, "formation_energy_with_fermi_level_in_mid_gap_eV": 1.39, "growth_for_these_energies": {"favours_the_defect": "most", "chemical_potentials_from_elements_at_0_K_eV": {"Ga": -1.85}, "in_equilibrium_with": ["solid SiSe₂ (structure by analogy)", "solid AgSe₂ (structure by analogy)"]}, "opposite_growth": {"chemical_potentials_from_elements_at_0_K_eV": {"Ga": -0.6}, "in_equilibrium_with": ["elemental Ag", "elemental Si", "solid Ga₂Se₃ from the Materials Project"], "adds_to_formation_energy_eV": 1.25}, "unpaired_electrons": {"+2": 1, "+1": 0, "-1": 0, "-2": 1, "-3": 0}, "capture_of_a_carrier": {"charge_before": -2, "captures": "electron", "zero_phonon_line_eV": 1.07, "relaxation_energy_eV": 0.54, "mean_phonon_energy_meV": 29, "huang_rhys_factor": null, "classical_barrier_to_nonradiative_capture_eV": 0.13, "emission_peak_if_radiative_eV": 0.53, "emission_width_at_300_K_eV": 0.41}}, "structure": {"cell": {"a": 5.749, "c": 10.253}, "sites": [["Ag", "2a", 0, 0, 0], ["Ga", "2c", 0, 0.5, 0.25], ["Si", "2b", 0, 0, 0.5], ["Se", "8g", 0.2146, 0.2336, 0.6346]], "relaxed_in": "r²SCAN+rVV10", "starting_structure": "a guess, made by putting other elements into a structure that a learned potential had relaxed, and scaling its cell"}, "ground_state": {"method": "r²SCAN+rVV10", "program": "our DFT code", "energy_above_hull_meV_per_atom": 0, "magnetic_order": "none"}, "notes_on_the_results": {"notes": ["Aligned by the mean electrostatic potential, HSE06's valence-band top lies 0.38 eV below r²SCAN+rVV10's, and its conduction-band bottom 0.24 eV above r²SCAN+rVV10's, whose gap is 2.02 eV with the supercell's settings. Unless it is said below, a deep level stays put while those edges move, so its depth changes by that edge's shift.", "The level (+1/−1) takes more than one electron at once, but there the charge 0 lies 0.05 eV higher, so near that a negative U isn't shown. The level (−1/−2) isn't settled, since if the localised hole comes out too deep, it comes out too near the valence band. The crossing (−1/−3) doesn't depend on that, and lies 1.45 eV above the valence-band top. At the level (−2/−3) the hole is localised on a pair of Se that were 4.16 Å apart. Its energy is taken from the orbital that it empties, in the distorted cell with that orbital filled, since r²SCAN would spread it out, and moves with the valence-band top from r²SCAN to HSE06.", "At a charge of −3, its 4 nearest Se (at first 2.43 Å away) move about 0.1 Å inwards. At a charge of −1, its 4 nearest Se (at first 2.43 Å away) move by up to 0.1 Å outwards and 0.7 Å inwards, and two Se have formed a bond of 2.44 Å. At a charge of +1, one Se atom nearby moves 2.9 Å, into the empty site, and then has 3 Se at 2.51 to 2.76 Å. At a charge of +2, with one unpaired electron and 78% of the atoms' spin on four Se, one Se atom nearby moves 2.6 Å, into the empty site, and then has 3 Se at 2.49 to 2.64 Å. At a charge of −2 the defect has the localised hole. It is shared by two Se, which close from 4.16 to 3.23 Å and hold 38% of its orbital each.", "At a charge of −2 the defect can capture an electron from the conduction-band bottom, which frees 1.07 eV. The atoms then move, by 7.3 amu^½ Å in mass-weighted distance, and give 0.54 eV to phonons, so the emission peaks at 0.53 eV. Of that relaxation, 0.06 eV is the correction for the cell's size, mostly for the ions' polarisation beyond it. The motion and its forces are only those within the cell. By the forces that set off that motion, the phonons' mean energy is 29 meV, and so the Huang–Rhys factor is 18. That makes the band 0.30 eV wide at half its height in the cold, and 0.41 eV at 300 K. The two states' parabolas cross 0.13 eV up, which is the classical barrier to capture without light. Any error in HSE06's gap passes into these energies. Stiff modes rule the phonons' mean energy, and far softer ones the atoms' motion, so that Huang–Rhys factor can't be trusted. In our tests in GaN, this method's emission peaks were 0.15 to 0.9 eV too low.", "At a charge of −1 or above, the vacancy's holes can bond the anions around it in many ways. So further starting structures brought those anions together, or moved one towards the empty site. The most promising new structures, if any, were also relaxed in r²SCAN+rVV10, and count where it finds them clearly lower. A still lower one isn't ruled out. That near the valence-band top, and at so high a charge, (+2/+1) may not lie in the gap at all, given the error of the correction for the cell's size.", "With the Fermi level at the valence-band top, Si on Ga's site and a distant vacancy of Si together cost 1.1 eV less, so there this vacancy may turn into such a pair. With the Fermi level at the conduction-band bottom, Ag on Ga's site and a distant vacancy of Ag together cost 1.4 eV less, so there this vacancy may turn into such a pair.", "These numbers aren't settled, and are only for information. Counted from the valence-band top, the runs put the level (−1/−2) at 1.32 eV.", "With the Fermi level less than 0.77 eV below the conduction-band bottom its energy is below zero, so it would form until it had pushed the Fermi level back.", "At a charge of +3, where it isn't stable, the last carriers may be the band's own, which only so small a cell holds near the defect. The size correction reaches 2.1 eV, so the energy at a charge of −3 is less sure. The level (+2/+1) lies inside r²SCAN's own valence band, and would leave the gap if it moved with that edge to HSE06's. The charge −2 is stable by only 0.13 eV, which is within this method's error, so it may not be stable at all. At a charge of +1 and +2 it has in effect become Se on Ga's site beside a vacancy of Se. No barrier to that change was calculated, so a plain vacancy may persist, with other levels. Only the nearest neighbours are listed, so longer bonds may be left out. HSE06 often makes so wide a gap too narrow, by a few tenths of an eV or, in the widest, by over 2 eV, so levels may lie further from one edge or both than is given, and one just inside the true gap may be missed. The edges' error also passes into the formation energies of charged states, and of those with a shallow or localised carrier."]}, "run_times": {"this_property": ["Our DFT code, r²SCAN single point, 2 runs (7 atoms): 9 s (4×4×4 k-mesh) and 13 s (245 k-points) on 4 vCPUs (AMD EPYC).", "Our DFT code, r²SCAN single point with band energies, 2 runs (7 atoms, 4×4×4 k-mesh): 8 s (bands at 13 k-points) and 14 s (bands at 63 k-points) on 4 vCPUs (AMD EPYC).", "Our DFT code, HSE06 single point with band energies (7 atoms, 4×4×4 k-mesh, bands at 3 k-points): 2.2 min on 16 vCPUs (Intel Xeon).", "Our DFT code, r²SCAN single point with band energies (7 atoms, 5×5×5 k-mesh, bands at 4 k-points): 14 s on 4 vCPUs (Intel Xeon).", "Our DFT code, r²SCAN DFPT Γ-point phonons, permittivity and Born charges with their ground state (7 atoms, 5×5×5 k-mesh, further k-points of its own for the field's response): 51 s on 16 vCPUs (Intel Xeon).", "pydefect, finite-size charge corrections, 47 runs: 1 to 4 s each on 4 vCPUs, summing to 1.8 min.", "Its runs, timed or not, include those on the perfect crystal, and any on an element, but not those behind its hull of competing phases."]}}